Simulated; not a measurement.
{"formula": "Cs2U3S8", "space_group": "C2/m", "property": "Bader charges", "method": {"name": "r²SCAN+rVV10, with Bader's analysis of the density", "program": "our DFT code", "known_error": "In our tests on over 100 crystals, our DFT code's and VASP's mean charges of an element differed by 0.01 e in the median, and by about 0.3 e at most, in perchlorates, where our DFT code's match a calculation with all the electrons."}, "notes": ["Sites are numbered by element in the order of the structure's list, and are given only where an element's atoms differ by 0.05 e or more.", "A Bader charge is not an oxidation state: in a salt it's usually smaller, and in an alloy it also counts how the atoms share the space.", "Our own script averages the atoms' charges, and gives any maximum of the density on a bond between two like atoms of a non-metal or metalloid to those atoms.", "The values leave out spin–orbit coupling.", "The remaining notes are on the crystal's structure and ground state.", "A partly filled 5f shell has several states in r²SCAN, and a calculation can end in one that is up to 0.1 eV per atom above the lowest, with another gap and another ranking of the magnetic orders.", "The ground state's moments on uranium are the spins alone, without the orbital moments that spin–orbit coupling brings. The real moments on uranium, and their order, may be quite different, or they may vanish.", "r²SCAN puts the filled 5f levels of uranium too high and the empty ones too low, so the real gap may be much wider than r²SCAN's.", "The ground state's two gaps alone don't show whether spin–orbit coupling has inverted the bands.", "r²SCAN+rVV10 can choose the wrong magnetic order, or give one to a crystal that really has none."], "structure": {"cell": {"a": 16.423, "b": 8.114, "c": 6.945, "beta": 107.65}, "sites": [["Cs", "4i", 0.2681, 0, 0.8327], ["U", "2a", 0, 0, 0], ["U", "4h", 0, 0.2588, 0.5], ["S", "4i", 0.0888, 0, 0.3939], ["S", "4i", 0.4008, 0, 0.5322], ["S", "8j", 0.0876, 0.2234, 0.8844]], "relaxed_in": "r²SCAN+rVV10", "starting_structure": "a calculated one from the Open Quantum Materials Database"}, "values": {"mean_charges_e": {"Cs": 0.85, "U": 2.17, "S": -1.02}, "charges_of_unlike_sites_e": {"S1": -1.07, "S2": -1.02, "S3": -1.01}, "mean_basin_volumes_Å3": {"Cs": 39.2, "U": 19.1, "S": 34.3}}, "ground_state": {"method": "r²SCAN+rVV10", "program": "our DFT code", "energy_above_hull_meV_per_atom": 38, "magnetic_order": "ferrimagnetic"}, "notes_on_the_results": {"notes": ["The basins leave out 7% of the cell, where the density is under 0.001 electrons per bohr³.", "The remaining notes are on the crystal's structure and ground state.", "Against the structure on which the magnetic orders were first compared, the lowest one's relaxation shifts atoms by up to 0.06 Å."]}, "run_times": {"this_property": ["Our DFT code, r²SCAN+rVV10 single point with Bader charges (13 atoms, 84 k-points, spin-polarised): 3.2 min on 16 vCPUs (Intel Xeon)."]}}